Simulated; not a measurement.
{"formula": "ScMn2Si2", "space_group": "I4/mmm", "property": "electric field gradients and quadrupole couplings", "method": {"name": "r²SCAN", "program": "dft", "known_error": "In our tests on 74 crystals, none a known magnet or with a U, 83 quadrupole couplings lay typically 10% from the measured ones, but small ones can be far off, and in four salts with nearly degenerate d orbitals Fe's Mössbauer splittings were mostly 1.6 to 3 times too large."}, "notes": ["The gradients are for atoms at rest. Vzz is the tensor's principal value of largest size. A coupling is the size of eQVzz/h, for the isotope's tabulated quadrupole moment Q (Stone, IAEA, INDC(NDS)-0833, 2021).", "The gradients are those of the magnetic state, whose order, uneven filling of the orbitals or slight distortion can give a site a gradient or an asymmetry that the structure's symmetry forbids. Where it makes a site's atoms differ, the largest is given. An NQR line leaves out the hyperfine field of that order, which would split it.", "The remaining notes are on the crystal's structure and ground state.", "r²SCAN can give a metal moments that are too large, or that the real one lacks, and can choose the wrong order."], "caution": "Some of these results are doubtful; see the notes after them.", "structure": {"cell": {"a": 3.761, "c": 10.376}, "sites": [["Sc", "2a", 0, 0, 0], ["Mn", "4d", 0, 0.5, 0.25], ["Si", "4e", 0, 0, 0.387]], "relaxed_in": "r²SCAN", "starting_structure": "a calculated one from the Open Quantum Materials Database"}, "values": {"sites": {"Sc": {"Vzz_1e21_V_per_m2": -1.81, "asymmetry": 0.0, "Vzz_axis": "along c", "isotope": "45Sc", "quadrupole_coupling_size_MHz": 9.61, "highest_NQR_line_MHz": 2.06}, "Mn": {"Vzz_1e21_V_per_m2": 2.27, "asymmetry": 0.0, "isotope": "55Mn", "quadrupole_coupling_size_MHz": 18.1, "highest_NQR_line_MHz": 5.42}, "Si": {"Vzz_1e21_V_per_m2": 0.63, "asymmetry": 0.0}}}, "ground_state": {"method": "r²SCAN", "program": "dft", "energy_above_hull_meV_per_atom": 0, "magnetic_order": "antiferromagnetic"}, "notes_on_the_results": {"notes": ["At Mn and Si, a coarser mesh of k-points may change the gradient by up to a quarter, or by 0.04 × 10²¹ V/m² where it is small."]}, "run_times": {"this_property": ["r²SCAN single point with electric field gradients, 2 runs (10 atoms, spin-polarised): 19 s (1,296 k-points) and 31 s (2,704 k-points) on 16 vCPUs (AMD EPYC)."]}}